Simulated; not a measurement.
{"formula": "NaAgPdF6", "space_group": "P-31c", "property": "relaxed structure and formation energy", "method": {"name": "r²SCAN", "program": "dft", "known_error": "On oxides and halides in our tests, it missed measured formation enthalpies by 0.07 eV per atom and volumes by 1% on average. Its competing phases and elements may have used any of our builds. Put on one zero, their energies agreed within 0.13 meV per atom in nine of ten, but about one magnetic run in fifty ended in another state."}, "notes": ["A learned potential took the relaxation's first steps, and DFT finished it. No distortion of lower symmetry was looked for, except any that an order of spins or orbitals brings, so the crystal may be unstable against one.", "The hull is built from a list of measured and predicted phases of these elements, in the same method. Most of those were relaxed by a learned potential and then loosely by DFT, which in a few left the potential's cell as it was.", "In our tests the cohesive energies of 22 transition metals missed by 0.4 eV per atom on average, and a compound carries its elements' errors in proportion.", "The formation energy is relative to bcc Na, fcc Ag, fcc Pd (ferromagnetic in r²SCAN, unlike the real metal; the moments lower that metal by about 10 meV per Pd atom) and F₂ molecules.", "Our list of phases has no other structure of this formula, so none was compared.", "r²SCAN puts Cu's and Ag's filled d levels too high, so such a compound's gap is typically 1 to 2 eV too narrow, and can close."], "structure": {"cell": {"a": 5.595, "c": 9.365}, "sites": [["Na", "2c", "1/3", "2/3", 0.25], ["Ag", "2b", 0, 0, 0], ["Pd", "2d", "2/3", "1/3", 0.25], ["F", "12i", 0.0466, 0.3787, 0.6343]], "relaxed_in": "r²SCAN", "before_relaxation": {"source": "a calculated one from the Alexandria database", "space_group": "P-31c", "cell": {"a": 5.681, "c": 9.554}, "sites": [["Na", "2c", "1/3", "2/3", 0.25], ["Ag", "2b", 0, 0, 0], ["Pd", "2d", "2/3", "1/3", 0.25], ["F", "12i", 0.0459, 0.3766, 0.634]]}}, "values": {"formation_energy_eV_per_atom": -1.839, "energy_above_hull_meV_per_atom": 6, "cohesive_energy_eV_per_atom": 3.32, "band_gap_eV": 1.17, "gap_is_direct": false, "least_direct_gap_eV": 1.21, "density_g_per_cm3": 4.59, "volume_Å3_per_atom": 14.11, "magnetic_order": "none", "dimensions_of_bonding": 3, "is_polar": false, "nearest_neighbours_Å": {"Pd–F": 1.94, "Na–F": 2.28, "Ag–F": 2.36}, "neighbours": {"Na": "6 F at 2.28 Å [NaF₆ octahedron, angles 73 to 99°]", "Ag": "6 F at 2.36 Å [AgF₆ octahedron, angles 86 to 94°]", "Pd": "6 F at 1.94 Å [PdF₆ octahedron]", "F": "1 Pd at 1.94 Å, 1 Na at 2.28 Å and 1 Ag at 2.36 Å"}, "shortest_distances_of_other_pairs_Å": {"Na–Pd": 3.23, "Na–Ag": 3.99, "Ag–Pd": 3.99}, "lowest_mixture_of_other_formulas": [{"formula": "Ag2PdF6", "space_group": "P4_2/mnm", "share_of_atoms": 0.5, "formation_energy_eV_per_atom": -1.435, "structure_is_from": "OQMD"}, {"formula": "Na2PdF6", "space_group": "P321", "share_of_atoms": 0.5, "formation_energy_eV_per_atom": -2.256, "structure_is_from": "the Materials Project"}], "energy_above_that_mixture_meV_per_atom": 6}, "notes_on_the_results": {"notes": ["Through its 6 F, Na shares edges with 3 Pd, and corners with 6 Ag. Through its 6 F, Ag shares corners with 6 Na and 6 Pd. Through its 6 F, Pd shares edges with 3 Na, and corners with 6 Ag.", "No lower state came from starting with parallel or opposed spins.", "The band gap is indirect, from Γ to a point near k = (0.66, −0.33, 0.32). The least direct gap lies at a point near k = (0.66, −0.33, 0.33). Here k is in the reciprocal axes of the conventional cell."]}, "run_times": {"relaxation_and_ground_state": ["The learned potential PET-MAD, first guess at the structure, which DFT may not use (18 atoms): 17 s on 4 vCPUs (AMD EPYC).", "r²SCAN single point, 4 runs (18 atoms): from 15 s (24 k-points, light settings) to 20 s (196 k-points) on 4 vCPUs (Intel Xeon), summing to 71 s.", "r²SCAN relaxation (18 atoms, 48 k-points, 6 steps): 19 s on 4 vCPUs (Intel Xeon).", "r²SCAN single point with band energies (18 atoms, 48 k-points, bands at 52 k-points): 11 s on 16 vCPUs (Intel Xeon).", "r²SCAN single point with band energies, 2 runs (18 atoms, 48 k-points): 24 s (bands at 40 k-points) and 30 s (bands at 42 k-points) on 4 vCPUs (Intel Xeon).", "Together these used 14 vCPU-minutes."]}}